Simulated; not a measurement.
{"formula": "LiInP2O7", "space_group": "P2_1", "property": "band gap under pressure", "method": {"name": "r²SCAN, from cells of slightly less and more volume with the shape and atoms relaxed, at 0 K", "program": "dft", "known_error": "In our tests of r²SCAN on nine mostly stiff crystals without moments, the gap's dE/d ln V was on average 1.0 eV from the measured one and its dE/dP 7 meV per GPa, though a soft crystal's error per GPa can be many times that."}, "notes": ["The remaining notes are on the crystal's structure and ground state.", "The gap in r²SCAN is typically 20 to 30% too narrow, by our tests."], "caution": "Some of these results are doubtful; see the notes after them.", "values": {"gap_slope_with_pressure_meV_per_GPa": null, "gap_slope_with_log_volume_eV": null, "least_direct_gap_slope_with_log_volume_eV": null, "hydrostatic_bulk_modulus_GPa": 52.8}, "structure": {"cell": {"a": 4.915, "b": 8.461, "c": 7.098, "beta": 109.65}, "sites": [["Li", "2a", 0.1883, 0, 0.1676], ["In", "2a", 0.2165, 0.3579, 0.2326], ["P", "2a", 0.2012, 0.0706, 0.5776], ["P", "2a", 0.4039, 0.6771, 0.0314], ["O", "2a", 0.0682, 0.5444, 0.3697], ["O", "2a", 0.1377, 0.1524, 0.3766], ["O", "2a", 0.2101, 0.8226, 0.9934], ["O", "2a", 0.2336, 0.5234, 0.0047], ["O", "2a", 0.3658, 0.9183, 0.5802], ["O", "2a", 0.3915, 0.1751, 0.0885], ["O", "2a", 0.4051, 0.1939, 0.7365]], "relaxed_in": "r²SCAN", "starting_structure": "a calculated one from the Materials Project"}, "ground_state": {"method": "r²SCAN", "program": "dft", "energy_above_hull_meV_per_atom": 0, "band_gap_eV": 5.02, "magnetic_order": "none"}, "notes_on_the_results": {"notes": ["With 2% less and more volume (steps of 0.02 in ln V), and the shape and atoms relaxed, the pressure changes by +1.07 and −1.04 GPa, which is a bulk modulus of 52.8 GPa. Each 1% of volume changes a by 0.38%, b by 0.36% and c by 0.07%, and the angles too.", "The r²SCAN gap changes by +92 meV when squeezed and by −102 meV when stretched. Those make no single slope. The squeezed side alone gives a dE/d ln V of −4.61 eV and the stretched side −5.11, and neither counts as a result.", "The least direct gap changes by +116 meV when squeezed and by −134 meV when stretched. Those make no single slope. The squeezed side alone gives a dE/d ln V of −5.78 eV and the stretched side −6.71, and neither counts as a result."]}, "run_times": {"this_property": ["r²SCAN relaxation in a fixed cell, 7 runs (22 atoms, 144 k-points): from 23 s (3 steps) to 95 s (7 steps) on 16 vCPUs (AMD EPYC), summing to 6.2 min.", "r²SCAN single point with band energies, 3 runs (22 atoms, 40 k-points, bands at 64 k-points): 15 to 24 s each on 16 vCPUs (AMD EPYC), summing to 57 s.", "Together these used 1.9 vCPU-hours."]}}